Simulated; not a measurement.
{"formula": "MgRhGa", "space_group": "P-62m", "property": "orbital make-up of the electronic states", "method": {"name": "r²SCAN, with Löwdin's projections of the states", "program": "our DFT code", "known_error": "In our tests on 61 crystals, our DFT code and VASP agreed within 0.05 eV on a centre and 1 point on a share nine times in ten, but another choice of orbitals often changes a share by 10 to 60% of itself, and typically moves a centre by 0.1 eV, or by 0.3 for an early metal's d and 0.7 for a metal's p."}, "notes": ["Our DFT code projects the states on free atoms' orbitals, made orthogonal by Löwdin's method, and our own script averages over energy, so counts and shares are approximate.", "A shell's centre is the mean energy of the middle 80% of its filled states, over all its element's atoms, and its marks are the means around their 10% and 90% points. Its count includes its share of the bonds, so a formally empty shell has one too.", "Energies are from the Fermi level, and states are counted down to −12 eV, or −17 for Ga 4s and Ga 4p. A shell may have gaps between its marks, so its centre is a mean and needn't be a level. Weight in a distant band can pull a mark far out, and the centre too.", "Densities of states are of both spins, and are converged to about 5%, except beside narrow peaks and in dips. Those at the Fermi level are averaged over about 0.1 eV, so beside a steep edge they take in its tail.", "The rest of the states lies in shells that aren't named, such as most elements' outer s, or in no orbital, as between the atoms. Most metals' empty p shells aren't projected on, so their neighbours' counts and shares take in part of that weight."], "values": {"filled_shells": {"Rh 4d": {"electrons_per_atom": 8.7, "centre_eV": -2.44, "lower_mark_eV": -4.1, "upper_mark_eV": -1.3}, "Ga 4s": {"electrons_per_atom": 1.2, "centre_eV": -6.99, "lower_mark_eV": -9.4, "upper_mark_eV": -2.6}, "Ga 4p": {"electrons_per_atom": 2.4, "centre_eV": -3.62, "lower_mark_eV": -7.0, "upper_mark_eV": -0.7}}, "states_at_the_fermi_level_per_eV_per_atom": 0.35, "mean_states_per_eV_per_atom_in_ranges_from_the_fermi_level": {"−1.5 to 0 eV": 0.45, "−0.3 to 0 eV": 0.37, "0 to 0.3 eV": 0.35, "0 to 1.5 eV": 0.33}, "shares_at_the_fermi_level_percent": {"Rh 4d": 39, "Ga 4p": 36, "Ga 4s": 7, "the rest": 19}, "states_at_the_fermi_level_per_eV_per_atom_of_its_element": {"Rh 4d": 0.41, "Ga 4s": 0.072, "Ga 4p": 0.38}}, "structure": {"cell": {"a": 6.426, "c": 4.07}, "sites": [["Mg", "3f", 0.4251, 0, 0], ["Rh", "1a", 0, 0, 0], ["Rh", "2d", "1/3", "2/3", 0.5], ["Ga", "3g", 0.7529, 0, 0.5]], "relaxed_in": "r²SCAN", "starting_structure": "a calculated one from the Alexandria database"}, "ground_state": {"method": "r²SCAN", "program": "our DFT code", "energy_above_hull_meV_per_atom": 78, "magnetic_order": "none"}, "notes_on_the_results": {"notes": ["Within 1.5 eV of the Fermi level the density of states, per eV and atom and averaged over about 0.1 eV, is highest (0.84) at the lower end of that range. Within 1.5 eV of the Fermi level it is lowest (0.27) at +1.45 eV."]}, "run_times": {"this_property": ["Our DFT code, r²SCAN single point with density of states (9 atoms, 441 k-points, 2,304-point k-mesh for the density of states): 19 s on 16 vCPUs (Intel Xeon)."]}}